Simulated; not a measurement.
{"formula": "Rb4Fe2O5", "space_group": "C2/c", "property": "electric field gradients and quadrupole couplings", "method": {"name": "r²SCAN+U (U = 2.5 eV on Fe)", "program": "dft", "known_error": "In our tests on 74 crystals, none a known magnet or with a U, 83 quadrupole couplings lay typically 10% from the measured ones, but small ones can be far off, and in four salts with nearly degenerate d orbitals Fe's Mössbauer splittings were mostly 1.6 to 3 times too large."}, "notes": ["The gradients are for atoms at rest. Vzz is the tensor's principal value of largest size. A coupling is the size of eQVzz/h, for the isotope's tabulated quadrupole moment Q (Stone, IAEA, INDC(NDS)-0833, 2021). A site's number counts its element's sites in the structure's order.", "The gradients are those of the magnetic state, whose order, uneven filling of the orbitals or slight distortion can give a site a gradient or an asymmetry that the structure's symmetry forbids. Where it makes a site's atoms differ, the largest is given. An NQR line leaves out the hyperfine field of that order, which would split it.", "The remaining notes are on the crystal's structure and ground state.", "In our tests on oxides, the gap in r²SCAN with a U missed measured ones by 0.5 eV on average, and was about as often too wide as too narrow.", "r²SCAN+U can choose the wrong magnetic order, or give one to a crystal that really has none."], "caution": "Some of these results are doubtful; see the notes after them.", "values": {"sites": {"Rb1": {"Vzz_1e21_V_per_m2": -3.89, "asymmetry": 0.05, "Vzz_axis": "at 21° to its shortest bond (to O)", "isotope": "87Rb", "quadrupole_coupling_size_MHz": 12.5, "highest_NQR_line_MHz": 6.27}, "Rb2": {"Vzz_1e21_V_per_m2": 1.15, "asymmetry": 0.84, "Vzz_axis": "at 56° to its shortest bond (to O)", "isotope": "87Rb", "quadrupole_coupling_size_MHz": 3.72, "highest_NQR_line_MHz": 2.07}, "Rb3": {"Vzz_1e21_V_per_m2": -3.18, "asymmetry": 0.39, "Vzz_axis": "towards a neighbouring O", "isotope": "87Rb", "quadrupole_coupling_size_MHz": 10.3, "highest_NQR_line_MHz": 5.27}, "Fe": {"Vzz_1e21_V_per_m2": -7.01, "asymmetry": 0.99}, "O1": {"Vzz_1e21_V_per_m2": 4.62, "asymmetry": 0.4, "isotope": "17O", "quadrupole_coupling_size_MHz": 2.86, "highest_NQR_line_MHz": 0.832}, "O2": {"Vzz_1e21_V_per_m2": -2.96, "asymmetry": 0.79, "isotope": "17O", "quadrupole_coupling_size_MHz": 1.83, "highest_NQR_line_MHz": 0.502}, "O3": {"Vzz_1e21_V_per_m2": 1.65, "asymmetry": 0.29, "isotope": "17O", "quadrupole_coupling_size_MHz": 1.02, "highest_NQR_line_MHz": 0.301}}}, "structure": {"cell": {"a": 7.122, "b": 17.53, "c": 7.255, "beta": 104.42}, "sites": [["Rb", "4e", 0, 0.0216, 0.25], ["Rb", "4e", 0, 0.4632, 0.25], ["Rb", "8f", 0.1466, 0.3211, 0.6133], ["Fe", "8f", 0.1494, 0.1549, 0.9032], ["O", "4c", 0.25, 0.25, 0], ["O", "8f", 0.1284, 0.1481, 0.6324], ["O", "8f", 0.2172, 0.4228, 0.9578]], "relaxed_in": "r²SCAN+U (U = 2.5 eV on Fe)", "starting_structure": "a calculated one from the Materials Project"}, "ground_state": {"method": "r²SCAN+U", "program": "dft", "energy_above_hull_meV_per_atom": 0, "magnetic_order": "antiferromagnetic"}, "notes_on_the_results": {"notes": ["Where the asymmetry is near 1, Vzz's sign and axis say little.", "The remaining notes are on the crystal's structure and ground state.", "Learned potentials relaxed some other structures of this formula and put them higher, and DFT didn't calculate them, so one may still be lower."]}, "run_times": {"this_property": ["r²SCAN+U single point with electric field gradients (22 atoms, 108 k-points, spin-polarised): 66 s on 16 vCPUs (AMD EPYC)."]}}